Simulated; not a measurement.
{"film": "amorphous In–Ga oxide (In:Ga = 1:2)", "defect": "one H in an oxygen vacancy", "method": "Plane-wave PAW DFT in VASP 6.6.1, with the potentials In_d, Ga_d_GW, Zn, O and H, at 450 eV, in a periodic amorphous cell of about 72 metal atoms, made self-consistent at the one k-point (¼, ¼, ¼). Each run begins with a rough one in PBEsol, which in a charged cell gives a BRMIX warning, as it starts from neutral atoms. Every run is a single point at a structure that r²SCAN relaxed in our DFT code, in a cell that a learned potential had quenched. A defect's structure is a minimum from a search about one site. It needn't be the lowest there, nor its charge the stable one. The cell has one defect for about 100 O, and a uniform background cancels any charge. Its O are matched to the perfect film's by the least movement, which also names any vacant site, and a distance from the defect is from the nearest of that site and its H. r²SCAN and LAK are meta-GGAs, and HSE06 is a screened hybrid. A shift is a core electron's binding energy, as XPS sees it, less its element's mean in the perfect cell. An initial-state shift has no hole, and is that of the depth of r²SCAN's 1s level, for the metals too. A shift with the hole comes from the cost in total energy of taking an electron from one atom's O 1s, In 3d, Ga 2p or Zn 2p shell and out of the cell, while the valence electrons relax, without spin, and the atoms and the other core electrons are held. That cost less the 1s level's depth is set against its mean over eight O, or two atoms of that metal, drawn at random from the perfect cell, and the difference is added to the initial-state shift. A defect's cell is aligned with the perfect one on the levels of the half of the atoms that lie furthest from the defect. The atoms described are any hydroxyl's O, the nearest metal to any H on metal and, where electrons are trapped, the nearby metal or pair of metals whose spheres gain most s electrons in r²SCAN. Beside an H, those must also match the metals that hold the electrons in our DFT code. If that leaves no O or no metal, the most changed one is added, which is that within 4 Å whose 1s level the defect moves most, up or down. In, Ga and Zn count as bonded to O within 2.65, 2.35 and 2.5 Å, and to H within 2.45, 2.2 and 2.25, and H to O within 1.3.", "film's_making": "The film is modelled by 8 cubic, periodic and stoichiometric cells of 180 atoms, with no surface and no hydrogen of their own. A learned potential cooled each from a melt, at 10 K/ps from 1,900 to 700 K, at no pressure. r²SCAN relaxed the cells to zero pressure, though a cube keeps a shear stress of about 1 GPa, and aged them: it put a vacancy (neutral, and +2) or a proton at each O, or a hydride beside each metal atom, relaxed, undid that and relaxed again, and kept any form that was over 0.04 eV lower with no O–O or metal–metal bond. A wider search can still find lower ones. A sputtered or ALD film isn't made so, and its structure may differ.", "known_errors": "An initial-state shift can have the wrong sign beside a defect: in our first 450 or so defects, r²SCAN's hole added 0.4 to 1.0 eV at a hydroxyl, and took 0.3 to 1.0 eV from a metal with trapped electrons, 0.2 ± 0.1 from a hydride's metal and 0.1 ± 0.2 from an O beside a vacancy. Beside a charged defect that was alone, with no free carriers, the shifts would be roughly 0.2 eV higher for each positive charge and lower for each negative one, which can be 100% of them, and that isn't added. The few drawn atoms leave the zero of the shifts with a hole unsure by about 0.04 eV, or 8% of a shift of 0.5 eV. In five defects' cells, a cutoff of 600 eV or four k-points moved r²SCAN's shifts by at most 0.01 eV, or 2% of their mean size. Between gases, such shifts were within about 5% of those of PySCF with all electrons, though each metal had only two or three gases. No larger cell was tried, and no second code has repeated a film.", "lab_check": "Against hydroxyls' measured O 1s shifts in eight crystalline hydroxides and oxyhydroxides, r²SCAN's were 14% (0.16 eV) off on average, mostly too small, which passes our bar of 25%. LAK's and HSE06's were 12% off. In amorphous InGaZnO₄, ZnGa₂O₄ and ZnAl₂O₄, seven separations of O 1s from a metal's line, less the same in that metal's own oxide, were 92% (0.23 eV) off in r²SCAN, which misses that bar, though the sources themselves scatter by 0.1 to 0.3 eV. The shifts of metal–metal bonds in GaSe and InSe had the right sign and were 33% too small, but are too few for a test. No shift at a vacancy or a hydride was checked.", "series": "XPS shifts: single H atoms in oxygen vacancies in amorphous In–Ga oxide (In:Ga = 1:2)", "cell": {"name": "cell 8, site 115", "atoms_with_no_defect": "In24 Ga48 O108", "side_Å": 13.18, "film's_density_g/cm³": 5.82}, "charge": "−1", "hydrogen_is": "H on metal", "metals_about_the_vacant_site_in_the_perfect_film": "In2Ga", "atoms_within_4_Å_of_the_defect_or_described_below,_by_their_numbers_in_this_cell,_xyz_in_Å": "the vacant site: -0.05 -0.09 0.11; H 179: 0.00 0.00 0.00; Ga 59: 0.56 1.13 0.94; In 3: 0.58 -1.36 -1.84; In 19: -2.14 0.78 -1.01; O 110: -0.79 -1.79 2.03; O 139: 2.07 1.80 -0.06; O 143: -1.23 -0.59 -2.42; O 154: -0.74 2.45 1.09; O 136: 2.40 -1.06 -0.95; O 133: -0.40 -2.84 -0.75; O 172: 1.29 0.82 2.56; O 150: 1.38 1.00 -2.48; Ga 33: 0.10 -3.08 1.17; Ga 64: 3.07 0.64 -1.15; O 83: -1.25 2.47 -2.05; Ga 63: 0.52 2.61 -2.49; O 93: 1.96 -3.11 0.94; In 12: -2.73 2.23 1.87", "about_this_form": ["Its H is bonded as at charge +1, and metals nearby trap the two further electrons. Except in Ga-rich films with no In, such forms nearly always lie over their site's form at +1 in HSE06, even with the Fermi level at the conduction edge.", "The film doesn't go back once this defect is undone, so its changes include a lasting rearrangement."], "atoms": [{"line": "O 1s of atom 83", "is": "the most changed O within 4 Å", "neighbours_(and_how_many_O_each_metal_has)": "Ga at 1.83 Å (4 O), Ga at 1.84 Å (4 O), In at 2.18 Å (2 O)", "from_the_defect_Å": 3.45, "in_the_perfect_film": "Ga at 1.77 Å (4 O), Ga at 1.78 Å (4 O)", "moved_from_there_Å": 0.09, "initial-state_shift_in_r²SCAN_eV": 0.34, "of_which_the_change_from_the_perfect_film_eV": 1.31, "shift_with_the_hole_eV": {"r²SCAN": 0.28, "LAK": 0.27, "HSE06": 0.26}}, {"line": "Ga 2p of atom 59", "is": "the nearest metal to an H on metal", "neighbours": "O at 1.81, 1.86 and 1.93 Å; H at 1.58 Å; nearest metal Ga at 3.18 Å", "from_the_defect_Å": 1.58, "in_the_perfect_film": "O at 1.78, 1.81, 1.83 and 1.91 Å; nearest metal Ga at 3.13 Å", "moved_from_there_Å": 0.2, "initial-state_shift_in_r²SCAN_eV": 0.34, "of_which_the_change_from_the_perfect_film_eV": 0.7, "shift_with_the_hole_eV": {"r²SCAN": 0.13, "LAK": 0.11, "HSE06": 0.12}}, {"line": "In 3d of atom 19", "is": "a metal with a share of the trapped electrons", "neighbours": "O at 2.17 and 2.18 Å; nearest metal In at 3.08 Å", "from_the_defect_Å": 2.49, "in_the_perfect_film": "O at 2.05, 2.09, 2.18, 2.22, 2.29 and 2.40 Å; nearest metal In at 3.06 Å", "moved_from_there_Å": 2.2, "s_electrons_gained_in_r²SCAN": 0.4, "initial-state_shift_in_r²SCAN_eV": 0.23, "of_which_the_change_from_the_perfect_film_eV": 0.27, "shift_with_the_hole_eV": {"r²SCAN": -0.33, "LAK": -0.33, "HSE06": -0.36}}], "other_atoms_within_4_Å": {"columns": "the atom (and its neighbours), its distance from the defect in Å, its initial-state shift in r²SCAN, and the change in that from the perfect film, in eV", "rows": ["In 3 (5 O and 1 H, was 6 O) 2.36 0.30 0.48", "O 110 (Ga2, was InGa2) 2.67 -0.57 -0.92", "O 139 (Ga3) 2.75 0.73 0.08", "O 143 (In2Ga) 2.77 -0.08 0.42", "O 154 (In2Ga) 2.78 0.08 0.27", "O 136 (InGa2) 2.79 0.10 0.33", "O 133 (InGa2, was In2Ga2) 2.91 0.29 0.14", "O 172 (In2Ga) 2.94 -0.10 0.17", "O 150 (InGa3) 3.01 0.45 0.19", "Ga 33 (4 O, was 5 O) 3.17 -0.19 -0.25", "Ga 64 (5 O) 3.34 0.09 0.04", "Ga 63 (4 O) 3.64 0.39 0.58", "O 93 (In2Ga) 3.72 -0.71 -0.07", "In 12 (5 O) 3.96 0.34 -0.05"]}, "initial-state_shifts_in_r²SCAN_of_the_cell's_107_O": {"mean_change_from_the_perfect_film_of_the_10_within_4_Å_eV": 0.19, "greatest_eV": {"here": 1.03, "at_the_same_sites_in_the_perfect_film": 0.97}, "number_over_+0.8_eV": {"here": 3, "at_the_same_sites_in_the_perfect_film": 3}}, "rough_addition_to_the_shifts_beside_the_defect_if_it_were_alone,_with_no_background_or_free_carriers,_as_a_point_charge_in_the_film's_calculated_static_permittivity_eV": -0.2, "mean_seconds_for_one_hole_on_16_vCPUs,_with_the_last_two_starting_from_r²SCAN's_orbitals": {"the start in PBEsol": 321, "r²SCAN": 461, "LAK": 556, "HSE06": 2990}, "run_times": ["r²SCAN ground state, with core levels and field gradients, in VASP, 2 runs (180 atoms): 684 to 852 s each on 16 vCPUs (AMD EPYC, Intel Xeon).", "single points with a core hole in r²SCAN, then LAK, then HSE06, in VASP, 3 runs (180 atoms): 3,452 to 5,067 s each on 16 vCPUs (AMD EPYC, Intel Xeon).", "LAK ground state, with core levels and field gradients, in VASP (180 atoms): 692 s on 16 vCPUs (Intel Xeon).", "HSE06 ground state, with core levels and field gradients, in VASP (180 atoms): 3,000 s on 16 vCPUs (Intel Xeon)."]}